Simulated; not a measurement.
{"formula": "CsFe2P5O16", "space_group": "Pc", "property": "band gap and magnetic moments under pressure", "method": {"name": "r²SCAN+U (U = 2.5 eV on Fe), from cells of slightly less and more volume with the shape and atoms relaxed, at 0 K", "program": "dft", "known_error": "In our tests of r²SCAN on nine mostly stiff crystals without moments, the gap's dE/d ln V was on average 1.0 eV from the measured one and its dE/dP 7 meV per GPa, though a soft crystal's error per GPa can be many times that, and those tests say nothing of a magnet's slopes."}, "notes": ["The remaining notes are on the crystal's structure and ground state.", "In our tests on oxides, the gap in r²SCAN with a U missed measured ones by 0.5 eV on average, and was about as often too wide as too narrow.", "r²SCAN+U can choose the wrong magnetic order, or give one to a crystal that really has none."], "caution": "Some of these results are doubtful; see the notes after them.", "values": {"gap_slope_with_pressure_meV_per_GPa": null, "gap_slope_with_log_volume_eV": null, "least_direct_gap_slope_with_log_volume_eV": -2.63, "log_moment_slope_with_log_volume": 0.0, "hydrostatic_bulk_modulus_GPa": 49.7}, "structure": {"cell": {"a": 7.554, "b": 9.416, "c": 10.333, "beta": 112.08}, "sites": [["Cs", "2a", -0.0084, 0.1975, -0.0045], ["Fe", "2a", 0.0561, 0.3694, 0.5995], ["Fe", "2a", 0.6128, 0.1407, 0.2069], ["P", "2a", 0.3734, 0.14, 0.6115], ["P", "2a", 0.4198, 0.2962, 0.8662], ["P", "2a", 0.4727, 0.4581, 0.2278], ["P", "2a", 0.7065, 0.1268, 0.5404], ["P", "2a", 0.8663, 0.4171, 0.2661], ["O", "2a", 0.1776, 0.2009, 0.5453], ["O", "2a", 0.2061, 0.3, 0.8038], ["O", "2a", 0.3029, 0.4807, 0.6142], ["O", "2a", 0.3783, 0.0178, 0.1357], ["O", "2a", 0.471, 0.3028, 0.2586], ["O", "2a", 0.4929, 0.2148, 0.7586], ["O", "2a", 0.4933, 0.1815, 0.5218], ["O", "2a", 0.5056, 0.4524, 0.8684], ["O", "2a", 0.5157, 0.2331, 0.0063], ["O", "2a", 0.6584, 0.4939, 0.1971], ["O", "2a", 0.6886, 0.0679, 0.3994], ["O", "2a", 0.7564, 0.0116, 0.6515], ["O", "2a", 0.8375, 0.2581, 0.2488], ["O", "2a", 0.8334, 0.2555, 0.5871], ["O", "2a", 0.9446, 0.4632, 0.4172], ["O", "2a", 0.9776, 0.4682, 0.1813]], "relaxed_in": "r²SCAN+U (U = 2.5 eV on Fe)", "starting_structure": "a calculated one from the Materials Project"}, "ground_state": {"method": "r²SCAN+U", "program": "dft", "energy_above_hull_meV_per_atom": 0, "band_gap_eV": 2.99, "magnetic_order": "antiferromagnetic"}, "notes_on_the_results": {"notes": ["With 2% less and more volume (steps of 0.02 in ln V), and the shape and atoms relaxed, in the same magnetic order, the pressure changes by +1.03 and −0.96 GPa, which is a bulk modulus of 49.7 GPa. Each 1% of volume changes a by 0.34%, b by 0.31% and c by 0.24%, and the angles too.", "The r²SCAN+U gap changes by +46 meV when squeezed and by −56 meV when stretched. Those make no single slope, as the bottom of the conduction bands moves to another k-point when stretched. The squeezed side alone gives a dE/d ln V of −2.30 eV and the stretched side −2.80, and neither counts as a result.", "The least direct gap changes by +50 meV when squeezed and by −55 meV when stretched, so its dE/d ln V is −2.63 eV and its dE/dP is 52.8 meV per GPa.", "The integral of the spin density's size, which is 0.41 μB per atom, changes by 0.00% when squeezed and by +0.01% when stretched, so d ln m/d ln V is 0.00."]}, "run_times": {"this_property": ["r²SCAN+U relaxation in a fixed cell, 9 runs (48 atoms, 60 k-points, spin-polarised): from 4.5 min (6 steps) to 11 min (5 steps) on 16 vCPUs, summing to 59 min.", "r²SCAN+U single point with band energies, 3 runs (48 atoms, 60 k-points, spin-polarised): from 3.8 min (bands at 30 k-points) to 5.2 min (bands at 64 k-points) on 16 vCPUs (Intel Xeon), summing to 13 min.", "Together these used 19 vCPU-hours."]}}